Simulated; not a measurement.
{"formula": "SnBS3", "space_group": "P2_1/c", "property": "refractive index and optical absorption", "method": {"name": "r²SCAN+rVV10 by independent particles, moved to HSE06's gap, without excitons, local fields, phonons or spin–orbit coupling", "program": "dft", "known_error": "In our tests on 54 crystals with direct gaps over 1.2 eV, it missed the refractive index measured below the gap by 3% on average, while Abbe numbers were about a quarter too high, and absorption near the edge was often only half the measured."}, "notes": ["Local fields would lower the index and the absorption most for light polarised perpendicular to its layers. In our tests on four layered semiconductors, that index less the one within the layers was 0.2 to 0.6 too high, so a large birefringence may be half the real one, and a small one many times too small or of the wrong sign.", "The onsets share the error of HSE06's gap. In our tests on 150 semiconductors to which it gave 1 to 4 eV, HSE06 missed the measured gap by 0.3 eV on average, and was up to about 1 eV too narrow in ionic ones.", "Coordinates of k are in the reciprocal axes of the conventional cell.", "The remaining notes are on the crystal's structure and ground state.", "The gap in r²SCAN+rVV10 is typically 20 to 30% too narrow, by our tests."], "structure": {"cell": {"a": 7.852, "b": 6.329, "c": 10.783, "beta": 128.55}, "sites": [["Sn", "4e", 0.1361, 0.2428, 0.2015], ["B", "4e", 0.41, 0.6543, 0.4139], ["S", "4e", 0.1252, 0.6773, 0.219], ["S", "4e", 0.4109, 0.0982, 0.5186], ["S", "4e", 0.4252, 0.5637, 0.5926]], "relaxed_in": "r²SCAN+rVV10", "starting_structure": "a calculated one from the Alexandria database"}, "values": {"refractive_index_at_long_wavelengths": 2.72, "electronic_permittivity": 7.4, "refractive_index_at_589_nm": 2.99, "refractive_index_at_589_nm_by_polarisation": {"along c": 2.78, "perpendicular to the bc plane": 3.0, "along b": 3.19}, "birefringence_at_long_wavelengths": 0.286, "birefringence_at_589_nm": 0.416, "abbe_number": null, "onset_of_direct_absorption_at_1_per_μm_eV": 2.61, "onset_above_band_gap_eV": 0.21, "onset_of_direct_absorption_at_10_per_μm_eV": 2.93, "direct_absorption_at_589_nm_per_μm": 0, "efficiency_of_an_ideal_solar_cell_0.5_μm_thick_by_direct_absorption_percent": 10.4}, "ground_state": {"method": "r²SCAN+rVV10", "program": "dft", "energy_above_hull_meV_per_atom": 114, "magnetic_order": "none"}, "notes_on_the_results": {"notes": ["Every transition is moved up by 0.44 eV, which makes the least direct gap 2.43 eV, as in HSE06. The band gap in HSE06 is 2.40 eV, and without phonons nothing is absorbed between the two.", "The transition across r²SCAN+rVV10's least direct gap, at a point near k = (0.46, 0.43, 0.06), is weak: its Kane energy 2|p|²/m is 0.01 eV, as a mean over polarisations. The first transition at that point whose mean Kane energy is 1 eV or more lies 0.58 eV higher.", "Some polarisation reaches 1 per μm at 2.51 eV, and at 2.73 eV all of them do, a spread of 0.22 eV. The first polarisation lies at 14° from a and the last nearly perpendicular to the ab plane, 68° apart.", "Up to 9 eV, the mean ε₂, smoothed by 0.1 eV, has peaks of 11 at 4.2 eV and 7.2 at 7.9 eV.", "The mean index rises by 0.3321 from 656 to 486 nm, for an Abbe number of 6.0, which doesn't count, since the crystal absorbs at or near those wavelengths.", "Sunlight (AM1.5G) offers 7.5 mA/cm² above the band gap of 2.40 eV, of which a film 500 nm thick on a mirror, with no reflection at its front, absorbs 5.4. With only the radiative loss of a perfect absorber with that gap, a film's efficiency would be 10.4%."]}, "run_times": {"this_property": ["HSE06 single point with band energies (20 atoms, 24 k-points, bands at 7 k-points): 22 s on 16 vCPUs (AMD EPYC).", "r²SCAN+rVV10 single point with independent-particle optics (20 atoms, 48 k-points, 24-point k-mesh for the optics, 150 bands, k·p interpolation between the k-points): 26 s on 16 vCPUs (AMD EPYC).", "r²SCAN+rVV10 single point with independent-particle optics (20 atoms, 48 k-points, 1 k-point for the optics, 33 empty bands): 18 s on 16 vCPUs (AMD EPYC).", "Together these used 18 vCPU-minutes."]}}